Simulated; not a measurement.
{"formula": "Y2Ru", "space_group": "P-62m", "property": "optical response and colour of a metal", "method": {"name": "r²SCAN", "program": "dft", "known_error": "In our tests on 21 metals, its reflectance near 633 nm missed the measured one by 4 percentage points in the median, but by 19 to 28 in copper, TiN and AuAl₂, and in an earlier test by 38 in VN."}, "notes": ["The spectrum is that of independent particles, without local fields or spin–orbit coupling. The free electrons' damping isn't calculated, but taken as 0.1 eV. The transitions between bands are smeared by 0.1 eV, and their lifetimes, which would smooth peaks and dips, are left out.", "A reflectance is a flat surface's at normal incidence, and the colour is that of its mirror reflection in daylight. They and ε are means over polarisations. The film is free-standing and has that mean ε, and the sunlight is AM1.5G. The sphere is far smaller than the wavelength, and a value for a range is a mean over photon energy."], "caution": "Some of these results are doubtful; see the notes after them.", "structure": {"cell": {"a": 7.645, "c": 4.24}, "sites": [["Y", "3f", 0.4128, 0, 0], ["Y", "3g", 0.7431, 0, 0.5], ["Ru", "1a", 0, 0, 0], ["Ru", "2d", "1/3", "2/3", 0.5]], "relaxed_in": "r²SCAN", "starting_structure": "a calculated one from the Alexandria database"}, "values": {"unscreened_plasma_energy_of_free_electrons_eV": null, "polarisation_of_plasmon_and_onset": "none, as they are those of the mean ε", "lowest_plasmon_eV": null, "interband_onset_eV": null, "reflectance_percent": {"450 nm": 58, "550 nm": 56, "633 nm": 54, "650 nm": 54}, "permittivity_at_633_nm": {"ε1": 4.3, "ε2": 24}, "interband_ε2": {"0.5 eV": 89, "0.75 eV": 61, "1 eV": 35, "1.25 eV": 25, "1.5 eV": 26, "2 eV": 24, "3 eV": 18, "5 eV": 4.9}, "colour_CIELAB": {"L*": 79, "a*": -1, "b*": -2, "C*": 2}, "sunlight_absorbed_by_an_opaque_piece_percent": 42, "daylight_through_a_10_nm_film_percent": 17, "width_of_hyperbolic_range_eV": 0.0, "absorption_of_a_small_sphere_in_water_um2_per_um3": {"400 to 700 nm": 11, "700 to 1350 nm": 4.6}, "mean_interband_ε2_from_800_to_2500_nm": 43}, "ground_state": {"method": "r²SCAN", "program": "dft", "energy_above_hull_meV_per_atom": 61, "magnetic_order": "none"}, "notes_on_the_results": {"notes": ["In this method it is a semimetal, whose few free carriers depend on how the Fermi level is smeared. Their plasma energy comes out about 1.4 eV (1.5 across c and 1.3 along c), which is too rough to count as a value, and the plasmon gets none either.", "The mean ε₂ of the transitions between bands is already over 1 at 0.3 eV, the lowest energy that is looked at, so no onset is given.", "At 633 nm, depending on the polarisation, it reflects 55% across c and 51% along c, a contrast of 4 points.", "The absorption of a small sphere of it in water has no strong, clear peak between 0.5 and 5 eV, but rises to 106 μm² per μm³ by 5 eV. The sphere's plasmon needs ε₁ near −3.5 and a small ε₂.", "From 2.30 eV to 2.76 eV, ε₁ is negative for one polarisation and positive for another, and that is the widest of several such stretches. But to count as hyperbolic it has to be larger in size than ε₂ in both, and no such range is 0.05 eV wide. Within that stretch it comes nearest at 2.48 eV, where ε is −3.3 + 23i across c and 3.1 + 21i along c.", "The remaining notes are on the crystal's structure and ground state.", "Another structure of this formula, one from Alexandria in space group I4/mcm, lies 30 meV per atom below the crystal."]}, "run_times": {"this_property": ["r²SCAN single point with independent-particle optics (9 atoms, 360 k-points, 164 bands, k·p interpolation between the k-points): 3.7 min on 4 vCPUs (Intel Xeon)."]}}